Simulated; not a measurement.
{"formula": "Sc3HfGa4", "space_group": "Pmma", "property": "magnetic ground state among collinear orders", "method": {"name": "r²SCAN", "program": "dft", "known_error": "On metals with no moment on V to Ni or in an f shell in our tests, it told rightly whether a magnet has a net moment or is an antiferromagnet in 4 of 7, gave moments to 7 of 18 that have no magnetic order, and made weak magnets' moments several times too large. Its competing phases and elements may have used any of our builds. Put on one zero, their energies agreed within 0.13 meV per atom in nine of ten, but about one magnetic run in fifty ended in another state."}, "notes": ["The moments are spins alone, and a site's is that within a sphere whose radius is about 0.4 of its atom's shortest bond.", "A label such as Sc2 counts that element's sites, in the structure's order.", "The values with spin–orbit coupling rest on a further run, with no atom moved and the spins started along c. All the others leave it out."], "caution": "Some of these results are doubtful; see the notes after them.", "structure": {"cell": {"a": 9.642, "b": 6.176, "c": 4.953}, "sites": [["Sc", "2a", 0, 0, 0], ["Sc", "2e", 0.25, 0, 0.4028], ["Sc", "2f", 0.25, 0.5, 0.3982], ["Hf", "2b", 0, 0.5, 0], ["Ga", "4h", 0, 0.2517, 0.5], ["Ga", "4k", 0.25, 0.2531, 0.8897]], "relaxed_in": "r²SCAN", "starting_structure": "a calculated one from the Alexandria database"}, "values": {"magnetic_order": "antiferromagnetic", "kind_of_order_is_decided_in_this_method": true, "net_moment_μB_per_formula_unit": 0.0, "site_moments_μB": {"Sc2": [0.21, -0.21], "Sc3": [0.07, -0.07], "Hf": [0.21, -0.21]}, "with_spin_orbit": {"sizes_of_spin_moments_μB": {"Sc": {"from": 0.03, "to": 0.2}, "Hf": 0.2}}, "without_it_on_the_same_k_points": {"sizes_of_spin_moments_μB": {"Sc": {"from": 0.02, "to": 0.2}, "Hf": 0.21}}, "list_of_orders": [{"order": "the ground state's order (spins opposed in all of the Hf–Sc2 pairs at 4.39 Å, all of the Hf–Hf pairs at 4.95 Å and none at 6.18 Å)", "energy_meV_per_magnetic_atom": -5.7}, {"order": "parallel spins", "energy_meV_per_magnetic_atom": 0}, {"order": "spins opposed in all of the Hf–Hf pairs at 4.95 Å and all at 6.18 Å (no moment on Sc)", "energy_meV_per_magnetic_atom": 0.0}]}, "ground_state": {"method": "r²SCAN", "program": "dft", "energy_above_hull_meV_per_atom": 113}, "notes_on_the_results": {"notes": ["By their coarse meshes of k-points, the list's energies can be several meV off.", "Spins are opposed in all of the Hf–Sc2 pairs at 4.40 Å and in none of the Hf–Hf pairs at 4.82 Å. The spins form alternating (001) layers, 1.0 to 2.0 Å apart. DFT often gives a metal weak moments that the real one lacks, so this one's may not be real.", "This is the lowest state found from 15 collinear starts. The list's distances and energies, per magnetic atom, are from rougher runs with fewer k-points, on the structure relaxed from parallel spins. With the two compared states relaxed and with the full k-points, this state lies 7.5 meV per magnetic atom below parallel spins. The list leaves out further states, from +0.1 up. The atoms that count as magnetic here are 1/3 of the Sc and all of the Hf."]}}